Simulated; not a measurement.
{"step": "Ir(C2H4)2(Cp)* + O* → Ir(C2H4)2* + cyclo[CH(O)CHCHCHCH]*", "covered_by": "O*, 12 in the cell, or 7.4 a nm²", "abbreviations": {"Cp": "cyclopentadienyl, C5H5"}, "face": "Ir(111)", "about": "Part of a network of reactions for the thermal atomic layer deposition of Ir on itself. The slab was cut from the crystal at rev-vdW-DF2's lattice (a = 3.859 Å), and is 11.1 Å thick, with its lowest 67% of atoms held. In rev-vdW-DF2's tests of this slab with Cl, CO and an adatom, a finer k-mesh than the energies' moved an energy of adsorption by up to 0.02 eV (1.0%), a wider cell (where the site was the same) by 0.05 eV (2.3%), and more held layers by 0.06 eV (2.9%), where the percentages are of those energies' mean size.", "method": "Plane-wave PAW DFT in our DFT code. rev-vdW-DF2 made the structures and vibrations, from starts that learned potentials proposed, and r²SCAN+rVV10, optB88-vdW and RPBE are single points on those structures. optB88-vdW is close kin to rev-vdW-DF2, so their agreement shows little. RPBE has no dispersion, so it binds large fragments too weakly, to the slab and to each other. A star marks what is adsorbed. Energies are electronic, with no zero-point energy unless they say so. PET-MAD ran with D3 dispersion. The slab is Ir150, with its lowest 100 atoms held, in a cell of 1.61 nm² by 32.5 Å, with a dipole correction. Its k-mesh is 2×2 shifted for structures and 3×3 shifted for energies, which are extrapolated from a Gaussian smearing of 0.2 eV. Each energy had a search for lower electronic states. rev-vdW-DF2's also tested for a magnet, and the other methods have spin only where it found one. In a bond or a structure the slab's atoms are marked (s) and the layer's (l), and z is from the slab's highest atom under the layer alone. Atoms count as bonded within 1.22 times the sum of their covalent radii plus 0.1 Å, and hollows of different stacking aren't told apart. Wavenumbers are with the slab held still, so by the reduced mass the stretch of a bond to one of its atoms is too low, by up to about half where that atom is much the lighter. The layer is held still too, so the stretch of a heavy atom's bond to one of its light atoms can be several times too low. The layer's copies are spectators, and whatever the equation names is added to them. Every structure has that same count, which stay whole on the slab but are arranged anew, and its energy is taken against the layer alone, as its own search arranged it, which needn't be the lowest way. What is added can squeeze the spectators into the rest of a small cell, which can cost more than on a wide face at this coverage. Only a metal atom that is added, bare or in a complex, may bond to spectators, and not if one of its ligands is their like. Any other bond to one counts as another species, and so as another step. Whether such a layer would form, or last at a process's temperature, isn't tested here. Each reactant and product is at its lowest found, in a cell of its own with the whole layer. But Ir(C2H4)2(Cp)* was sought by landing the free molecule, so a lower form may lie behind a barrier. A path may pass through such a form, and the values still count from the given one.", "the_layer_alone_in_rev-vdW-DF2": {"copies_by_their_bonds": {"O to 3 Ir": 12}}, "search": "The learned potential PET-MAD began 64 scans, and refined the lowest. Another search began from a low pose of Ir(C2H4)2(Cp)* that DFT had relaxed. DFT tried only the lowest few paths, and a lower one may exist. Moves between sites, of the spectators too, are taken to be faster than the step.", "known_errors": ["Against 15 barriers of small molecules on Ru, Rh, Ir and NiAl, derived from measurements (three are those of functionals that match molecular beams, one of them RPBE), the mean absolute error was 0.41 eV (46% of the mean size) in rev-vdW-DF2, 0.50 (55%) in r²SCAN+rVV10, 0.35 (39%) in optB88-vdW and 0.16 (18%) in RPBE. On average rev-vdW-DF2 put the 7 from the gas 0.56 eV (77%) too low, the 5 splittings on the surface 0.29 eV (31%) too low and the 3 recombinations 0.28 eV (22%) too high. In rev-vdW-DF2, 29 differences between them of over 0.2 eV (0.87 on average) were 58% off, and 86% had the right sign. So rev-vdW-DF2 missed our pass mark (0.2 eV and 25%, with differences under 50% off and 85% right in sign). RPBE met it. Trends between faces are barely tested. No measured case had a halogen, a precursor or a large ligand, or was on Mo or a silicide.", "In all 26 whole reactions that were checked against tabulated enthalpies (of metal halides, carbonyls and RuO₄), all four methods put the way from the gaseous precursor to the film too far uphill, by a mean 1.6 to 1.9 eV a molecule (47% to 57% of the mean size). Their spread doesn't show this error, and how it's shared among the steps is unknown.", "That check is of clean faces. Among spectators only two values were checked, water's binding among O on Ru and CO's barrier to burning among O on Rh (with 0.44 of a layer, against the measured 0.5), and the mean absolute error was 0.18 eV (20% of the mean size) in rev-vdW-DF2, 0.33 (37%) in r²SCAN+rVV10, 0.18 (21%) in optB88-vdW and 0.27 (30%) in RPBE. These are too few for a pass.", "A lower arrangement may exist. A fragment that is no step's reactant has seldom had such a start.", "Of 161 random states and tops on covered faces, a search twice as long from another seed found one lower by over 0.1 eV for 29 (18%), by 1.12 eV at most, and only a higher one for 25. It found one for 1 of the 2 that had none.", "In 14 random cases with no spin in the narrower cells, VASP's r²SCAN+rVV10 gave the saddles' heights over their two ends within 0.008 eV of this program's on average (1.0% of their mean size), and 0.04 eV at worst."], "outcome": "On the lowest proposed path DFT couldn't converge this step's saddle, so the barrier is only an estimate, which may be too high or too low. The top is no stationary point: DFT relaxed it with its reacting coordinates held where PET-MAD's path was highest, and with springs on any other bond within the adsorbate that was about to part. Its distances from the slab were held too, as a first relaxation slid away from that point or was otherwise unsound. ", "in_rev-vdW-DF2": {"apart": {"Ir(C2H4)2(Cp)*": "C to 1 Ir", "O*": "O to 3 Ir"}, "at_the_top": {"bonds_to_the_slab_Å": {"O24–Ir(s)": [2.0, 2.02, 2.04]}, "own_bonds_Å": {"Ir1–C2": 2.15, "Ir1–C5": 2.13, "C2–C5": 1.42, "Ir1–C8": 2.14, "Ir1–C11": 2.1, "C8–C11": 1.41, "C14–C16": 1.4, "Ir1–C18": 2.35, "C16–C18": 1.41, "Ir1–C20": 2.2, "C18–C20": 1.45, "Ir1–C22": 2.45, "C14–C22": 1.41, "C20–C22": 1.42}, "bader_charge_e": -0.14, "bader_charges_e": {"Ir1": 0.61, "C2": -0.08, "C5": -0.07, "C8": -0.08, "C11": -0.07, "C14": -0.03, "C16": -0.03, "C18": -0.13, "C20": -0.12, "C22": -0.08, "O24": -0.78}, "work_function_eV": {"the_layer_alone": 6.26, "with_it": 4.69}, "moment_of_the_cell_μB": 0.42, "wavenumbers_cm-1": "87i 31i 19 34 39 49 75 94 112 125 149 166 188 263 286 408 411 414 477 493 501 512 538 582 713 727 740 748 799 804 814 820 829 864 896 897 911 952 977 992 1002 1011 1019 1045 1064 1134 1175 1182 1204 1223 1241 1325 1354 1409 1419 1434 1440 1474 1485 2900 2995 3012 3025 3083 3089 3105 3110 3115 3129 3140 3144 3248", "to_the_nearest_spectators_Å": ["H21–O(l) 2.18", "H9–O(l) 2.59", "O24–O(l) 2.70"]}}, "notes": ["Some of the clean face's values are from a cell of another width.", "The clean face's top is no saddle.", "The two faces' tops are bound in unlike ways, so their difference includes a change of path."], "run_times": ["a search for a fragment's layers with the learned potential PET-MAD (179 atoms): 2,130 s on 16 vCPUs (AMD EPYC).", "anneals by molecular dynamics, and relaxations with a learned potential, and not DFT (162 atoms): 146 s on one shared H100.", "relaxations with a learned potential, and not DFT (162 atoms): 1 s on one shared H100.", "rev-vdW-DF2 relaxation of a slab in our DFT code, 4 runs (162 atoms): 179 to 242 s each on 16 vCPUs (AMD EPYC).", "a run of our DFT code that needed more memory, 4 runs (162 to 186 atoms): 199 to 11,700 s each on 16 vCPUs (AMD EPYC, Intel Xeon).", "rev-vdW-DF2 single point on a slab in our DFT code, with a search for lower electronic states, 3 runs (162 to 186 atoms): 723 to 2,806 s each on 32 vCPUs (AMD EPYC, Intel Xeon).", "a search for a fragment's poses with the learned potential PET-MAD (173 atoms): 1,392 s on 16 vCPUs (AMD EPYC).", "a search for a step's saddles with the learned potential PET-MAD, 3 runs (174 to 186 atoms): 8,102 to 11,978 s each on 16 vCPUs (AMD EPYC).", "a search for a fragment's poses among spectators with the learned potential PET-MAD (185 atoms): 853 s on 16 vCPUs (Intel Xeon).", "rev-vdW-DF2 search for a saddle and its ends in our DFT code, with the learned potential PET-MAD choosing the steps (186 atoms): 20,134 s on 16 vCPUs (AMD EPYC).", "r²SCAN+rVV10 single point on a slab in our DFT code, with a search for lower electronic states (162 atoms): 968 s on 16 vCPUs (AMD EPYC).", "optB88-vdW single point on a slab in our DFT code, with a search for lower electronic states (162 atoms): 267 s on 16 vCPUs (AMD EPYC).", "RPBE single point on a slab in our DFT code, with a search for lower electronic states (162 atoms): 201 s on 16 vCPUs (AMD EPYC).", "rev-vdW-DF2 single point on a slab in our DFT code, with a search for lower electronic states (162 atoms): 91 s on 16 vCPUs (AMD EPYC).", "rev-vdW-DF2 relaxation of a held top in our DFT code, with the learned potential PET-MAD choosing the steps, 2 runs (186 atoms): 745 to 1,007 s each on 16 vCPUs (Intel Xeon).", "rev-vdW-DF2 search for a saddle and its ends in our DFT code, with the learned potential PET-MAD choosing the steps (186 atoms): 35,272 s on 32 vCPUs (Intel Xeon).", "r²SCAN+rVV10 single point on a slab in our DFT code, with a search for lower electronic states (186 atoms): 2,074 s on 32 vCPUs (Intel Xeon).", "optB88-vdW single point on a slab in our DFT code, with a search for lower electronic states (186 atoms): 1,365 s on 32 vCPUs (Intel Xeon).", "RPBE single point on a slab in our DFT code, with a search for lower electronic states (186 atoms): 985 s on 32 vCPUs (AMD EPYC).", "rev-vdW-DF2 force constants of an adsorbate by finite differences in our DFT code, 4 runs (186 atoms): 3,430 to 6,904 s each on 16 vCPUs (Intel Xeon)."]}